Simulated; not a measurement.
{"formula": "LaNi2RhGa4", "space_group": "R-3m", "property": "optical response and colour of a metal", "method": {"name": "r²SCAN", "program": "dft", "known_error": "In our tests on 21 metals, its reflectance near 633 nm missed the measured one by 4 percentage points in the median, but by 19 to 28 in copper, TiN and AuAl₂, and in an earlier test by 38 in VN."}, "notes": ["The spectrum is that of independent particles, without local fields or spin–orbit coupling. The free electrons' damping isn't calculated, but taken as 0.1 eV. The transitions between bands are smeared by 0.1 eV, and their lifetimes, which would smooth peaks and dips, are left out.", "A reflectance is a flat surface's at normal incidence, and the colour is that of its mirror reflection in daylight. They and ε are means over polarisations. The film is free-standing and has that mean ε, and the sunlight is AM1.5G. The sphere is far smaller than the wavelength, and a value for a range is a mean over photon energy.", "r²SCAN misplaces the f levels of La, so the transitions from or to them are unreliable.", "The lowest plasmon is taken as the first energy at which ε₁ rises through zero with an ε₂ under 2, or under 5 if that zero is sharp. The strongest peak of energy loss can lie far higher. Over 8 eV ε₁ often grazes zero, so the plasmon can be many eV wide, and another zero could have counted. Its energy hasn't been tested against measurement."], "values": {"unscreened_plasma_energy_of_free_electrons_eV": 4.06, "least_unscreened_plasma_energy_over_polarisations_eV": 2.71, "polarisation_of_plasmon_and_onset": "across c", "lowest_plasmon_eV": 14.01, "interband_onset_eV": null, "reflectance_percent": {"450 nm": 50, "550 nm": 48, "633 nm": 51, "650 nm": 50}, "permittivity_at_633_nm": {"ε1": -0.46, "ε2": 17}, "interband_ε2": {"0.5 eV": 38, "0.75 eV": 51, "1 eV": 41, "1.25 eV": 26, "1.5 eV": 18, "2 eV": 16, "3 eV": 10, "5 eV": 9.0}, "plasmonic_quality_−ε1/ε2_at_633_nm": 0.03, "colour_CIELAB": {"L*": 76, "a*": 2, "b*": -1, "C*": 2}, "sunlight_absorbed_by_an_opaque_piece_percent": 43, "daylight_through_a_10_nm_film_percent": 30, "width_of_hyperbolic_range_eV": 0.0, "absorption_of_a_small_sphere_in_water_um2_per_um3": {"400 to 700 nm": 19, "700 to 1350 nm": 6.2}, "mean_interband_ε2_from_800_to_2500_nm": 35}, "structure": {"cell": {"a": 4.099, "c": 27.408}, "sites": [["La", "3a", 0, 0, 0], ["Ni", "6c", 0, 0, 0.2262], ["Rh", "3b", 0, 0, 0.5], ["Ga", "6c", 0, 0, 0.1306], ["Ga", "6c", 0, 0, 0.4067]], "relaxed_in": "r²SCAN", "starting_structure": "a calculated one from the Alexandria database"}, "ground_state": {"method": "r²SCAN", "program": "dft", "energy_above_hull_meV_per_atom": 75, "magnetic_order": "none"}, "notes_on_the_results": {"notes": ["The free electrons' plasma energy is 4.06 eV (4.6 across c and 2.7 along c). The plasmon is given for light polarised across c, where the crystal conducts best. That polarisation's ε₁ first rises through zero at 3.54 eV, but with an ε₂ of 7.9 that is too damped to count as a plasmon. The lowest zero that is sharp, or has little loss, is the plasmon at 14.01 eV.", "Up to 8 eV, the mean ε₂ of the transitions between bands has local peaks of 53 at 0.8 eV and 9.8 at 4.8 eV. For light polarised across c, the ε₂ of the transitions between bands is already over 1 at 0.3 eV, the lowest energy that is looked at, so no onset is given. A clear window, in which it stays under 1 just above the plasmon, is looked for only where the plasmon lies under 5 eV.", "At 633 nm, by axis, ε is −1.9 + 18i across c and 2.4 + 14i along c. Depending on the polarisation, it reflects 54% across c and 45% along c, a contrast of 8 points by the unrounded values.", "The absorption of a small sphere of it in water has no strong, clear peak between 0.5 and 5 eV, but rises to 51 μm² per μm³ by 5 eV. The sphere's plasmon needs ε₁ near −3.5 and a small ε₂.", "From 1.58 eV to 3.53 eV, ε₁ is negative for one polarisation and positive for another, and that is the widest of several such stretches. But to count as hyperbolic it has to be larger in size than ε₂ in both, and no such range is 0.05 eV wide. Within that stretch it comes nearest at 2.73 eV, where ε is −4.2 + 12i across c and 4.6 + 13i along c."]}, "run_times": {"this_property": ["r²SCAN single point with independent-particle optics (8 atoms, 512 k-points, 127 bands, k·p interpolation between the k-points): 58 s on 4 vCPUs (AMD EPYC)."]}}